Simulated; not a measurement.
{"formula": "CuRu3O12", "space_group": "R3c", "property": "band gap and magnetic moments under pressure", "method": {"name": "r²SCAN, from cells of slightly less and more volume with the shape and atoms relaxed, at 0 K", "program": "dft", "known_error": "In our tests of r²SCAN on nine mostly stiff crystals without moments, the gap's dE/d ln V was on average 1.0 eV from the measured one and its dE/dP 7 meV per GPa, though a soft crystal's error per GPa can be many times that, and those tests say nothing of a magnet's slopes."}, "notes": ["The remaining notes are on the crystal's structure and ground state.", "r²SCAN binds monovalent Cu in oxides too weakly against divalent Cu and the metal, by about 0.1 eV for each Cu atom in our test against measurement. So it makes Cu₂O unstable against CuO and Cu, though the real one is stable.", "r²SCAN can choose the wrong magnetic order, or give one to a crystal that really has none."], "caution": "Some of these results are doubtful; see the notes after them.", "values": {"gap_slope_with_pressure_meV_per_GPa": null, "gap_slope_with_log_volume_eV": null, "least_direct_gap_slope_with_log_volume_eV": null, "log_moment_slope_with_log_volume": null, "hydrostatic_bulk_modulus_GPa": null}, "structure": {"cell": {"a": 8.558, "c": 27.471}, "sites": [["Cu", "6a", 0, 0, 0], ["Ru", "18b", 0.0222, 0.4043, 0.254], ["O", "18b", 0.1158, 0.2298, 0.5386], ["O", "18b", 0.1399, 0.3739, 0.8983], ["O", "18b", 0.1954, 0.4246, 0.2883], ["O", "18b", 0.235, 0.4459, 0.6226]], "relaxed_in": "r²SCAN", "starting_structure": "a calculated one from the Alexandria database"}, "ground_state": {"method": "r²SCAN", "program": "dft", "energy_above_hull_meV_per_atom": 103, "band_gap_eV": 0.06, "magnetic_order": "ferrimagnetic", "kind_of_order_is_decided_in_this_method": false}, "notes_on_the_results": {"notes": ["Under pressure the structure rearranges, with atoms moving by up to 0.06 Å, so the numbers that follow may be far off, and don't count as results. With 1% less and more volume (steps of 0.01 in ln V), and the shape and atoms relaxed, in the same magnetic order, the pressure changes by +0.09 and −0.08 GPa, which is a bulk modulus of 8.4 GPa. Each 1% of volume changes a by 0.61% and c by −0.21%. The r²SCAN gap changes by −10 meV when squeezed and by +11 meV when stretched, so dE/d ln V is 1.04 eV and dE/dP is −123.8 meV per GPa. The gap stays direct, so the least direct gap has nearly the same slope. The integral of the spin density's size, which is 0.10 μB per atom, changes by +0.23% when squeezed and by −0.21% when stretched, so d ln m/d ln V is −0.22. The net moment doesn't change.", "Its elastic constants didn't settle whether the structure is mechanically stable, and these results are for it with its symmetry kept.", "The remaining notes are on the crystal's structure and ground state.", "The magnetic order is undecided, since the lowest states are too close to rank with confidence.", "In r²SCAN, a gap as narrow as this crystal's is often half the real one, or less."]}, "run_times": {"this_property": ["r²SCAN relaxation in a fixed cell, 7 runs (32 atoms, 196 k-points, spin-polarised): from 91 s (2 steps) to 4.0 min (5 steps) on 16 vCPUs (AMD EPYC), summing to 18 min.", "r²SCAN single point with band energies, 3 runs (32 atoms, 196 k-points, bands at 60 k-points, spin-polarised): 74 s to 3.2 min each on 16 vCPUs (AMD EPYC), summing to 6.1 min.", "Together these used 6.4 vCPU-hours."]}}